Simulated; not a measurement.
{"formula": "RaPuCl6", "space_group": "R-3", "property": "Bader charges", "method": {"name": "r²SCAN+U (U = 1 eV on Pu), with Bader's analysis of the density", "program": "our DFT code", "known_error": "In our tests on over 100 crystals, our DFT code's and VASP's mean charges of an element differed by 0.01 e in the median, and by about 0.3 e at most, in perchlorates, where our DFT code's match a calculation with all the electrons."}, "notes": ["A Bader charge is not an oxidation state: in a salt it's usually smaller, and in an alloy it also counts how the atoms share the space.", "Our own script averages the atoms' charges, and gives any maximum of the density on a bond between two like atoms of a non-metal or metalloid to those atoms.", "The values leave out spin–orbit coupling.", "The remaining notes are on the crystal's structure and ground state.", "Nearly all the compounds of Ra from which the hull is built are copies of like elements' compounds, so a missing competing phase is likelier than usual.", "r²SCAN+U can choose the wrong magnetic order, or give one to a crystal that really has none."], "caution": "The crystal's structure or ground state is in some doubt; see the notes after the results.", "values": {"mean_charges_e": {"Ra": 1.71, "Pu": 2.31, "Cl": -0.67}, "mean_basin_volumes_Å3": {"Ra": 33.6, "Pu": 18.0, "Cl": 35.7}}, "structure": {"cell": {"a": 6.854, "c": 20.148}, "sites": [["Ra", "3a", 0, 0, 0], ["Pu", "3b", 0, 0, 0.5], ["Cl", "18f", 0.0487, 0.3263, 0.4225]], "relaxed_in": "r²SCAN+U (U = 1 eV on Pu)", "starting_structure": "a guess, made by putting other elements into another crystal's structure, with its cell estimated from like compounds, by learned potentials and a fit to DFT's volumes"}, "ground_state": {"method": "r²SCAN+U", "program": "our DFT code", "energy_above_hull_meV_per_atom": 21, "magnetic_order": "ferromagnetic", "kind_of_order_is_decided_in_this_method": false}, "notes_on_the_results": {"notes": ["The basins leave out 3% of the cell, where the density is under 0.001 electrons per bohr³.", "The remaining notes are on the crystal's structure and ground state.", "The ground state's moments on plutonium are the spins alone, without the orbital moments that spin–orbit coupling brings. The real moments on plutonium, and their order, may be quite different, or they may vanish.", "The magnetic order is undecided, since the lowest states are too close to rank with confidence.", "The gap depends on the order: in r²SCAN+U and on the same k-points, another state, with opposed spins and no net moment, has a gap that is 0.10 eV wider.", "The magnetic order is in doubt, since the runs that ranked the orders may have filled the orbitals differently."]}, "run_times": {"this_property": ["Our DFT code, r²SCAN+U single point with Bader charges (8 atoms, 196 k-points, spin-polarised): 40 s on 16 vCPUs (Intel Xeon)."]}}